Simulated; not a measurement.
{"formula": "CoIrP", "space_group": "F-43m", "property": "Bader charges", "method": {"name": "r²SCAN, with Bader's analysis of the density", "program": "our DFT code", "known_error": "In our tests on over 100 crystals, our DFT code's and VASP's mean charges of an element differed by 0.01 e in the median, and by about 0.3 e at most, in perchlorates, where our DFT code's match a calculation with all the electrons."}, "notes": ["A Bader charge is not an oxidation state: in a salt it's usually smaller, and in an alloy it also counts how the atoms share the space.", "Our own script averages the atoms' charges, and gives any maximum of the density on a bond between two like atoms of a non-metal or metalloid to those atoms.", "Electrons between the atoms, as in an electride, count as an atom's unless the density has a maximum there.", "The values leave out spin–orbit coupling."], "values": {"mean_charges_e": {"Co": 0.33, "Ir": -0.39, "P": 0.06}, "mean_basin_volumes_Å3": {"Co": 10.1, "Ir": 17.1, "P": 11.0}}, "structure": {"cell": {"a": 5.35}, "sites": [["Co", "4a", 0, 0, 0], ["Ir", "4b", 0.5, 0.5, 0.5], ["P", "4c", 0.25, 0.25, 0.25]], "relaxed_in": "r²SCAN", "starting_structure": "a calculated one from the Alexandria database"}, "ground_state": {"method": "r²SCAN", "program": "our DFT code", "energy_above_hull_meV_per_atom": 0, "magnetic_order": "none"}, "run_times": {"this_property": ["Our DFT code, r²SCAN single point with Bader charges (3 atoms, 5,488 k-points): 13 s on 4 vCPUs (AMD EPYC)."]}}